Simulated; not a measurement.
{"formula": "AlN", "space_group": "F-43m", "property": "point defect", "of": {"defect": "Si on Al's site"}, "method": {"name": "r²SCAN supercell at one k-point, searched from several starting structures in PBEsol, corrected for its size, and set against HSE06's band edges", "program": "VASP 6.6.1, with our DFT code for the band edges and the permittivity, and pydefect 0.10.1 for the correction", "known_error": "Twenty donors' levels were 0.15 eV from measured ones on average, but the seven deeper than 0.1 eV were 0.4 off and the worst 1.4; formation energies were 0.5 eV off for Schottky and Frenkel pairs, nearly all in halides, and a like calculation of neutral oxygen vacancies was 0.8 eV off."}, "notes": ["Charges from +1 to −1 were calculated, in a supercell of 72 atoms whose images lie 9.8 Å apart. There, at one mean-value k-point, away from Γ, VASP relaxed eight defect structures with PBEsol, and then, with r²SCAN, the best at each charge that the defect held. A relaxation stops, often at its first step in the second functional, once it is predicted to gain under 4 meV more in the first or 8 meV in the second, and that gain is counted. One that runs out of steps may have up to 50 meV left. The size correction (after Kumagai and Oba) uses a static permittivity of 8.0.", "Aligned by the mean electrostatic potential, HSE06's valence-band top lies 0.68 eV below r²SCAN's, and its conduction-band bottom 0.06 eV below r²SCAN's, whose gap is 3.93 eV with the supercell's settings. Unless it is said below, a deep level stays put while those edges move, so its depth changes by that edge's shift.", "The remaining notes are on the crystal's structure and ground state.", "The gap in r²SCAN is typically 20 to 30% too narrow, by our tests."], "caution": "Some of these results are doubtful; see the notes after them.", "structure": {"cell": {"a": 4.37}, "sites": [["Al", "4a", 0, 0, 0], ["N", "4c", 0.25, 0.25, 0.25]], "relaxed_in": "r²SCAN", "starting_structure": "a calculated one from the Materials Cloud three-dimensional crystals database, as copied in the data set Massive Atomic Diversity"}, "values": {"host_band_gap_eV": 4.55, "stable_charges": [1, 0], "transition_levels": [{"charges": "+1/0", "above_valence_band_eV": 4.47, "below_conduction_band_eV": 0.08, "kind": "shallow donor"}], "formation_energy_with_fermi_level_at_valence_band_top_eV": {"+1": -3.25, "0": 1.22}, "formation_energy_with_fermi_level_in_mid_gap_eV": -0.98, "growth_for_these_energies": {"favours_the_defect": "most", "chemical_potentials_from_elements_at_0_K_eV": {"Si": 0.0, "Al": -0.97}, "in_equilibrium_with": ["elemental Si", "solid Si₃N₄ from the Materials Project"]}}, "measured": ["Measured on AlN (P63mc): defect level below the conduction band 0.32 eV (for Si, donor, activation energy, Hall effect).", "Measured on AlN (P63mc): defect level below the conduction band 250 meV (for Si, donor ionization energy).", "Measured on AlN (P63mc): defect level below the conduction band 200 meV (for Si, donor, activation energy, approximate).", "Measured on AlN (P63mc): defect level below the conduction band 250 meV (for Si, donor, activation energy).", "Measured on AlN (P63mc): defect level below the conduction band 250 meV (for Si, donor)."], "ground_state": {"method": "r²SCAN", "program": "our DFT code", "energy_above_hull_meV_per_atom": 24, "magnetic_order": "none"}, "notes_on_the_results": {"notes": ["The level (+1/0) is shallow: no deeper state of its electron was found by a search that began in PBEsol, and a hydrogen-like model with a calculated band mass of 0.37 free-electron masses binds it by roughly 0.079 eV.", "At a charge of +1, it has 4 N at 1.78 Å, where Al had 4 N at 1.89 Å.", "At a charge of −1 the extra electrons spread widely from each of the search's usual starting structures that settled in PBEsol, whose conduction band lies too low. So three distorted starting structures were relaxed again at a k-point where that band lies 0.98 eV higher. The lowest structure that kept those electrons localised was relaxed in r²SCAN at the usual k-point, and kept them there too.", "With the Fermi level at the valence-band top, the formation energy is 7.08 eV at a charge of −1. By these runs that charge is never stable, and in a larger cell the defect may not keep it.", "N₂ is taken as no richer than at 1000 K and 1 bar, and all else is at 0 K. With the Fermi level less than 3.25 eV above the valence-band top its energy is below zero, so it would form until it had pushed the Fermi level back.", "Only the nearest neighbours are listed, so longer bonds may be left out. HSE06 often makes so wide a gap too narrow, by a few tenths of an eV or, in the widest, by over 2 eV, so levels may lie further from one edge or both than is given, and one just inside the true gap may be missed. The edges' error also passes into the formation energies of charged states, and of those with a shallow or localised carrier.", "The remaining notes are on the crystal's structure and ground state.", "The crystal lies 24 meV per atom above another structure of this formula, a measured one (COD 9008860) in space group P6_3mc."]}, "run_times": {"this_property": ["Our DFT code, r²SCAN single point (2 atoms, 432 k-points): 3 s on 4 vCPUs (Intel Xeon).", "Our DFT code, HSE06 single point with band energies (2 atoms, 6×6×6 k-mesh, bands at 1 k-point): 2 s on 16 vCPUs (Intel Xeon).", "Our DFT code, r²SCAN single point with band energies (2 atoms, 10×10×10 k-mesh, bands at 4 k-points): 6 s on 4 vCPUs (Intel Xeon).", "Our DFT code, r²SCAN DFPT Γ-point phonons, permittivity and Born charges with their ground state (2 atoms, 432 k-points, further k-points of its own for the field's response): 6 s on 4 vCPUs (Intel Xeon).", "pydefect, finite-size charge corrections, 8 runs: 2 to 3 s each on 4 vCPUs, summing to 20 s.", "Its runs, timed or not, include those on the perfect crystal, and any on an element, but not those behind its hull of competing phases."]}}